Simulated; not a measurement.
{"formula": "BaOs2Si2", "space_group": "Fddd", "property": "electric field gradients and quadrupole couplings", "method": {"name": "r²SCAN", "program": "dft", "known_error": "These runs use's own PAW data, which differ from the ground state's."}, "notes": ["The gradients are for atoms at rest. Vzz is the tensor's principal value of largest size. A coupling is the size of eQVzz/h, for the isotope's tabulated quadrupole moment Q (Stone, IAEA, INDC(NDS)-0833, 2021).", "Spin–orbit coupling is left out, which can move the gradients at and beside Os. In our tests it moved some heavy elements' by next to nothing, and Bi's in Bi₂Se₃ by over half.", "We haven't compared a gradient at Os with measurement, so the known error doesn't cover it."], "caution": "Some of these results are doubtful; see the notes after them.", "structure": {"origin_choice": 2, "cell": {"a": 6.49, "b": 10.366, "c": 12.191}, "sites": [["Ba", "8a", 0.125, 0.125, 0.125], ["Os", "16g", 0.125, 0.125, 0.4994], ["Si", "16f", 0.125, 0.4489, 0.125]], "relaxed_in": "r²SCAN", "starting_structure": "a calculated one, made by putting other elements into a structure from the Materials Project or the Crystallography Open Database and relaxing it with the learned potential PET-OMat"}, "values": {"sites": {"Ba": {"Vzz_1e21_V_per_m2": 11.6, "asymmetry": 0.62, "isotope": "137Ba", "quadrupole_coupling_size_MHz": 66.5, "highest_NQR_line_MHz": 35.3}, "Os": {"Vzz_1e21_V_per_m2": 27.8, "asymmetry": 0.4, "Vzz_axis": "at 65° to its shortest bond (to Si)", "isotope": "189Os", "quadrupole_coupling_size_MHz": 579, "highest_NQR_line_MHz": 297}, "Si": {"Vzz_1e21_V_per_m2": 5.48, "asymmetry": 0.78}}}, "ground_state": {"method": "r²SCAN", "program": "dft", "energy_above_hull_meV_per_atom": 0, "magnetic_order": "none"}, "notes_on_the_results": {"notes": ["By Löwdin's projections in the DFT code, Os's d orbitals hold 7.30 electrons, and dxy + dx²−y² − (dxz + dyz)/2 − dz² is −0.30, with z along the axis of Vzz. These counts move charge from anions to cations, so they compare only between sites with like neighbours, and to about 0.03 electron. A positive imbalance makes Vzz more positive, but uneven p orbitals, which aren't counted, often outweigh it.", "At Ba and Si, a coarser mesh of k-points may change the gradient by up to a quarter, or by 0.04 × 10²¹ V/m² where it is small."]}, "run_times": {"this_property": ["r²SCAN single point with electric field gradients (10 atoms, 2,000 k-points): 85 s on 4 vCPUs (Intel Xeon).", "r²SCAN single point with electric field gradients on a coarser k-mesh as a check (10 atoms, 1,024 k-points): 41 s on 4 vCPUs (Intel Xeon).", "r²SCAN single point (10 atoms, 432 k-points): 43 s on 4 vCPUs (Intel Xeon).", "Together these used 11 vCPU-minutes."]}}